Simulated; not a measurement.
{"material": "amorphous SiO₂/largely crystalline HfO₂ with an oxide layer of 75% Pb and 25% Cs", "family": "dipole layers between amorphous silica and largely crystalline hafnia", "design": {"dopant": "Cs", "codopant": "Pb", "share": 75}, "added_cations_1e14_per_cm2": {"Cs": 1.81, "Pb": 5.44}, "method": "Learned potentials made this structure. NEP89 quenched the two films, and PET-MAD relaxed them, and then, with every mass set to 25 u, melted the middle of the stack at 5000 K, held it at 3200 K for 4.5 ps, cooled it to 1400 K in 9 ps and then to 100 K, and relaxed it. r²SCAN at 500 eV (PAW, Γ point, dipole correction) then relaxed it for up to 12 steps, towards 0.12 eV/Å. Atoms tagged 0 stayed where the potentials put them, and those tagged 2 moved as one body. The undoped stacks' and crystalline oxides' values were calculated beforehand in the DFT code, with the same PAW files. A threshold shift is the vacuum step of a blank, which is the same stack with a layer of HfO₂, less this stack's.", "check_against_measurements": "This method missed its check: for six elements, differences between mean shifts were 0.32 V off, where 0.25 was allowed and predicting no change gives 0.44. That supports a large change's direction, and not its size. The other quantities are unchecked. No measured shift was compared for Cs. No measured shift was compared for Pb.", "limits": "There is no silicon channel, gate metal or fixed charge, and the layer was put at the interface by hand. The potentials have no explicit long-range electrostatics. PET-MAD's energies favour large dipoles more than r²SCAN's do, so it probably exaggerates differences between layers. The slab's free faces can set its gap. The melt's height is fixed by an assumed volume for each oxide, which the added thickness mostly repeats.", "note": "This is one small glass. Its step scatters from glass to glass by 0.6 to 1.2 V, depending on the layer, so only the mean of many is a prediction. A state's shares are as the DFT code divides it among the atoms, and another division would give other shares.", "zero_of_the_shifts": "The blank only adds HfO₂ to HfO₂, which should shift nothing, yet its vacuum step lies 0.26 ± 0.05 V from that of the stack with no layer, for an unknown cause. So the zero of these shifts is unsure by about that much, and those from the blank were mostly more negative than the measured ones.", "threshold_shift_of_all_cells_V": {"mean": -1.32, "standard_error": 0.08, "cells": 127, "mean_from_the_stack_with_no_layer": -1.052}, "r2SCAN": {"vacuum_step_hafnia_less_silica_eV": 1.215, "slab_gap_eV": 2.338, "highest_filled_state_shares": {"Si": 0.0, "O": 0.95, "Hf": 0.05, "Cs": 0.0, "Pb": 0.0}, "lowest_empty_state_shares": {"Si": 0.46, "O": 0.54, "Hf": 0.0, "Cs": 0.0, "Pb": 0.0}, "threshold_shift_V": -2.177, "largest_force_left_eV_per_angstrom": 0.446, "dopants": {"Cs": {"effective_coordination_number": 6.09, "oxygen_bond_angstrom": 3.227, "share_of_its_oxygens_on_Si": 0.42, "share_of_its_oxygens_on_Hf": 0.67}, "Pb": {"effective_coordination_number": 3.42, "oxygen_bond_angstrom": 2.328, "share_of_its_oxygens_on_Si": 0.05, "share_of_its_oxygens_on_Hf": 1.0}}, "Si_O_Si_bridges": 46, "oxygens_on_one_Si": 4, "O_O_bonds": 0}, "structure_from_the_learned_potentials": {"cell_angstrom": [10.5, 10.5, 30.0], "elements": "Si O Si O O Si Si O Si O O O O Si O Si O O O O Si O Si O O Si Si Si O O O O Si O O Si O O O Si O O O Si O Si O O O O O O O Si Si O O O O O O O Si Si Si O Si O O Si O O Hf Hf Hf Hf Hf O O O Hf Hf O Hf Hf O O O O O O Hf O O O O O O Hf Hf O Hf O O O O O O Hf O O O Hf O Hf O Hf Hf O O O O O Hf O Hf O O O O O Hf Hf O Hf Hf O O O O O O O O Cs Pb Pb O Pb Pb O O Pb O O O O Cs Pb", "tags": "111100101001000000000101111000010101001010100010101100110001111111110011222122222111221121121212111112121112121222121121221212121221122121112122111111111111111", "positions_angstrom": [[6.934, 4.73, 9.176], [8.255, 2.391, 12.277], [0.98, 10.356, 11.963], [4.604, 2.401, 11.92], [0.617, 8.298, 5.855], [5.634, 7.336, 8.535], [5.063, 3.965, 11.469], [6.863, 6.361, 8.985], [8.182, 8.548, 13.435], [8.092, 10.269, 7.931], [0.619, 5.64, 5.99], [5.239, 7.981, 9.935], [3.835, 1.949, 5.364], [0.667, 4.243, 6.82], [4.625, 6.351, 7.709], [8.202, 0.136, 6.336], [4.425, 3.103, 7.606], [7.179, 9.641, 5.524], [0.771, 4.534, 8.419], [8.822, 2.155, 8.565], [4.677, 1.736, 8.444], [5.546, 4.158, 9.894], [8.435, 2.931, 7.198], [2.982, 8.939, 9.257], [6.453, 4.259, 12.328], [2.753, 6.239, 12.052], [3.751, 1.202, 11.17], [1.352, 7.004, 6.45], [7.817, 1.752, 6.214], [5.42, 7.312, 5.363], [9.778, 3.491, 6.498], [0.963, 9.641, 13.33], [3.579, 0.453, 6.007], [10.287, 0.935, 11.675], [2.006, 3.444, 6.388], [4.008, 8.771, 10.554], [9.753, 10.49, 5.856], [1.272, 7.04, 8.084], [3.431, 7.836, 11.743], [5.799, 8.831, 5.929], [4.491, 10.234, 11.074], [2.869, 7.014, 5.902], [2.289, 0.874, 11.74], [7.788, 0.97, 8.979], [6.238, 1.427, 8.768], [0.658, 9.84, 6.352], [8.061, 4.252, 10.247], [2.009, 0.063, 5.798], [10.206, 6.268, 10.244], [0.725, 9.852, 7.961], [7.963, 0.489, 10.484], [8.304, 10.158, 12.903], [3.978, 0.544, 7.585], [3.627, 3.347, 6.21], [10.029, 6.296, 11.904], [0.8, 9.309, 10.587], [5.976, 8.555, 7.522], [4.214, 4.76, 5.611], [7.401, 4.099, 7.721], [1.071, 6.185, 12.475], [9.191, 7.566, 12.496], [3.674, 1.823, 9.695], [8.008, 3.956, 11.847], [1.026, 5.864, 9.358], [8.702, 0.855, 11.878], [6.098, 10.228, 16.153], [1.406, 9.045, 9.157], [9.171, 4.959, 12.419], [4.566, 9.791, 5.446], [4.319, 6.324, 6.106], [8.532, 8.501, 15.0], [2.293, 6.037, 10.305], [6.87, 4.359, 23.105], [9.458, 2.606, 24.204], [4.207, 9.608, 24.196], [0.4, 6.151, 20.435], [9.46, 9.606, 24.201], [8.311, 0.859, 24.629], [5.461, 6.107, 22.621], [2.739, 6.108, 22.816], [1.624, 4.359, 23.108], [7.734, 6.365, 19.74], [1.778, 6.012, 18.95], [0.104, 2.446, 20.552], [9.457, 6.105, 24.203], [5.501, 4.362, 24.58], [3.905, 10.281, 20.333], [1.22, 4.269, 20.918], [0.251, 7.861, 24.57], [1.422, 7.868, 20.996], [4.139, 4.7, 19.981], [1.624, 7.859, 23.1], [1.491, 0.942, 20.992], [8.309, 4.359, 24.632], [3.453, 0.139, 17.477], [0.25, 4.354, 24.578], [8.803, 1.224, 17.221], [9.13, 9.583, 18.802], [2.629, 0.796, 19.286], [2.576, 4.146, 18.812], [6.624, 2.262, 18.404], [6.873, 7.854, 23.102], [4.721, 8.123, 18.591], [2.737, 2.611, 22.82], [2.964, 4.392, 16.922], [4.051, 2.364, 18.899], [6.964, 4.623, 20.99], [0.212, 2.601, 22.622], [5.817, 3.58, 19.772], [7.991, 6.105, 22.81], [5.135, 7.478, 15.769], [5.458, 2.617, 22.62], [6.874, 0.859, 23.102], [2.736, 9.61, 22.808], [10.448, 9.361, 20.396], [5.5, 0.86, 24.569], [8.134, 0.833, 19.159], [5.695, 9.625, 20.453], [8.311, 7.852, 24.629], [3.296, 6.455, 13.668], [7.986, 2.61, 22.815], [3.06, 7.862, 24.627], [1.345, 9.702, 18.901], [4.207, 2.61, 24.206], [9.524, 0.671, 20.698], [1.621, 0.858, 23.102], [9.383, 7.582, 20.493], [3.06, 0.857, 24.628], [4.977, 2.274, 15.773], [0.209, 9.61, 22.616], [5.501, 7.859, 24.573], [4.717, 7.941, 13.884], [5.232, 1.142, 17.372], [3.06, 4.362, 24.637], [4.209, 6.109, 24.206], [6.16, 8.44, 17.219], [5.46, 9.604, 22.613], [6.607, 8.142, 13.18], [6.579, 4.904, 18.517], [6.59, 7.792, 20.878], [0.216, 6.104, 22.623], [6.777, 0.745, 20.895], [0.251, 0.854, 24.576], [7.983, 9.606, 22.82], [2.075, 1.305, 14.982], [4.715, 4.6, 15.719], [2.734, 8.39, 17.585], [4.179, 9.766, 14.046], [9.756, 9.864, 16.649], [8.502, 3.714, 17.613], [3.844, 4.936, 11.834], [8.919, 2.756, 19.527], [5.882, 0.693, 14.15], [6.394, 10.138, 18.597], [9.42, 5.347, 19.306], [7.551, 7.353, 18.027], [1.329, 2.504, 18.877], [0.438, 6.4, 15.359], [4.072, 6.797, 20.711]]}, "structure_after_r2SCAN": {"cell_angstrom": [10.5, 10.5, 30.0], "elements": "Si O Si O O Si Si O Si O O O O Si O Si O O O O Si O Si O O Si Si Si O O O O Si O O Si O O O Si O O O Si O Si O O O O O O O Si Si O O O O O O O Si Si Si O Si O O Si O O Hf Hf Hf Hf Hf O O O Hf Hf O Hf Hf O O O O O O Hf O O O O O O Hf Hf O Hf O O O O O O Hf O O O Hf O Hf O Hf Hf O O O O O Hf O Hf O O O O O Hf Hf O Hf Hf O O O O O O O O Cs Pb Pb O Pb Pb O O Pb O O O O Cs Pb", "tags": "111100101001000000000101111000010101001010100010101100110001111111110011222122222111221121121212111112121112121222121121221212121221122121112122111111111111111", "positions_angstrom": [[6.952, 4.733, 9.179], [8.356, 2.388, 12.239], [1.015, 10.363, 11.948], [4.586, 2.435, 11.863], [0.617, 8.298, 5.855], [5.634, 7.336, 8.535], [5.088, 3.984, 11.452], [6.863, 6.361, 8.985], [8.208, 8.498, 13.322], [8.092, 10.269, 7.931], [0.619, 5.64, 5.99], [5.263, 8.006, 9.919], [3.835, 1.949, 5.364], [0.667, 4.243, 6.82], [4.625, 6.351, 7.709], [8.202, 0.136, 6.336], [4.425, 3.103, 7.606], [7.179, 9.641, 5.524], [0.771, 4.534, 8.419], [8.822, 2.155, 8.565], [4.677, 1.736, 8.444], [5.572, 4.151, 9.872], [8.435, 2.931, 7.198], [3.018, 8.941, 9.138], [6.496, 4.229, 12.291], [2.781, 6.27, 12.008], [3.745, 1.234, 11.123], [1.352, 7.004, 6.45], [7.817, 1.752, 6.214], [5.42, 7.312, 5.363], [9.778, 3.491, 6.498], [0.95, 9.71, 13.34], [3.579, 0.453, 6.007], [10.331, 0.909, 11.524], [2.006, 3.444, 6.388], [4.008, 8.811, 10.469], [9.753, 10.49, 5.856], [1.272, 7.04, 8.084], [3.389, 7.883, 11.618], [5.799, 8.831, 5.929], [4.5, 10.284, 10.934], [2.869, 7.014, 5.902], [2.313, 0.882, 11.72], [7.788, 0.97, 8.979], [6.238, 1.427, 8.768], [0.658, 9.84, 6.352], [8.095, 4.258, 10.226], [2.009, 0.063, 5.798], [10.226, 6.26, 10.233], [0.725, 9.852, 7.961], [7.949, 0.49, 10.484], [8.458, 10.126, 12.886], [3.978, 0.544, 7.585], [3.627, 3.347, 6.21], [10.079, 6.274, 11.901], [0.894, 9.268, 10.588], [5.976, 8.555, 7.522], [4.214, 4.76, 5.611], [7.401, 4.099, 7.721], [1.118, 6.119, 12.435], [9.279, 7.571, 12.43], [3.636, 1.867, 9.654], [8.056, 3.944, 11.826], [1.037, 5.859, 9.355], [8.768, 0.836, 11.846], [6.51, 10.124, 15.584], [1.439, 9.039, 9.136], [9.202, 4.95, 12.405], [4.566, 9.791, 5.446], [4.319, 6.324, 6.106], [8.388, 8.298, 14.92], [2.327, 6.032, 10.253], [7.362, 4.062, 22.547], [9.95, 2.309, 23.645], [4.699, 9.311, 23.638], [0.856, 5.853, 19.89], [9.952, 9.309, 23.643], [8.803, 0.562, 24.071], [5.953, 5.81, 22.062], [3.231, 5.811, 22.258], [2.116, 4.062, 22.549], [8.209, 6.073, 19.199], [2.218, 5.688, 18.416], [0.61, 2.151, 20.011], [9.949, 5.808, 23.644], [5.993, 4.065, 24.022], [4.373, 9.913, 19.766], [1.705, 3.968, 20.363], [0.743, 7.564, 24.011], [1.888, 7.572, 20.423], [4.592, 4.355, 19.652], [2.116, 7.562, 22.541], [1.988, 0.652, 20.456], [8.801, 4.062, 24.073], [3.938, -0.094, 16.96], [0.742, 4.057, 24.019], [9.428, 1.007, 16.758], [9.57, 9.276, 18.278], [3.098, 0.486, 18.768], [3.072, 3.857, 18.42], [7.152, 2.005, 17.931], [7.365, 7.557, 22.543], [5.437, 7.932, 18.122], [3.229, 2.314, 22.261], [3.629, 4.173, 16.587], [4.561, 2.044, 18.499], [7.471, 4.332, 20.424], [0.704, 2.304, 22.063], [6.25, 3.201, 19.378], [8.483, 5.808, 22.251], [5.472, 7.443, 15.449], [5.95, 2.32, 22.062], [7.366, 0.562, 22.543], [3.228, 9.313, 22.25], [10.931, 9.06, 19.852], [5.992, 0.563, 24.01], [8.644, 0.558, 18.684], [6.173, 9.289, 19.855], [8.803, 7.555, 24.071], [3.331, 6.546, 13.57], [8.478, 2.314, 22.256], [3.552, 7.566, 24.068], [1.759, 9.481, 18.327], [4.699, 2.313, 23.648], [10.025, 0.38, 20.181], [2.113, 0.562, 22.544], [9.838, 7.28, 19.945], [3.552, 0.56, 24.069], [5.481, 2.176, 15.446], [0.701, 9.313, 22.058], [5.993, 7.562, 24.014], [4.813, 7.955, 13.676], [5.717, 0.909, 16.933], [3.552, 4.065, 24.078], [4.701, 5.812, 23.647], [6.904, 8.291, 16.6], [5.952, 9.308, 22.055], [6.673, 8.153, 12.857], [6.8, 4.571, 17.996], [7.092, 7.487, 20.339], [0.708, 5.807, 22.064], [7.236, 0.463, 20.325], [0.743, 0.557, 24.017], [8.475, 9.309, 22.261], [2.409, 1.551, 14.911], [5.613, 4.509, 15.814], [3.47, 8.125, 17.115], [4.266, 9.764, 13.83], [10.335, 9.621, 16.195], [8.962, 3.344, 17.081], [3.892, 4.98, 11.782], [9.427, 2.487, 19.025], [6.017, 0.682, 13.736], [6.959, 9.898, 18.014], [9.882, 5.049, 18.745], [8.042, 6.94, 17.444], [1.831, 2.208, 18.315], [1.003, 5.91, 15.53], [4.598, 6.499, 20.198]]}, "run_times": ["melt and quench of 2 cells with the learned potential PET-MAD, 64 runs (159 atoms): 3,173 to 6,071 s each on 4 vCPUs (AMD EPYC).", "r²SCAN relaxation, 127 runs (159 atoms): 117 to 1,198 s each on 16 vCPUs (AMD EPYC, Intel Xeon).", "HSE06 single point, 4 runs (159 atoms): 474 to 796 s each on 16 vCPUs (AMD EPYC, Intel Xeon)."]}